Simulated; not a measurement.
{"formula": "AgCuO2", "space_group": "C2/m", "property": "point defect", "of": {"defect": "Ag vacancy"}, "method": {"name": "HSE06 supercell at one k-point, with the atoms held where r²SCAN left them after a search in PBEsol, and corrected for its size", "program": "VASP 6.6.1, with our DFT code for the band gap and the permittivities, and pydefect 0.10.1 for the correction", "known_error": "This sort of defect wasn't checked systematically, but donors' levels deeper than 0.1 eV were 0.3 eV from measured ones on average, and anion vacancies' 0.5 eV; those tests had no host whose gap r²SCAN closes."}, "notes": ["Charges from +1 to −3 were calculated, in a supercell of 80 atoms whose images lie 10.2 Å apart. There, at one mean-value k-point, away from Γ, VASP relaxed 16 defect structures with PBEsol, and then, with r²SCAN, the best at each charge that the defect held. A relaxation stops, often at its first step in the second functional, once it is predicted to gain under 4 meV more in the first or 8 meV in the second, and that gain is counted. One that runs out of steps may have up to 50 meV left. The size correction (after Kumagai and Oba) uses a static permittivity of 6 to 22 by axis, from our DFT code's perturbation theory with r²SCAN. That functional gives this crystal next to no gap, so the permittivity is a rough one, from a coarse k-mesh that avoids the points of high symmetry, and with the response to a field in HSE06.", "A shallow level's depth isn't the hybrid's own, since the model takes its mass and permittivity from the study in r²SCAN.", "The remaining notes are on the crystal's structure and ground state.", "A real form can lie above another if it is made at high pressure or temperature. DFT can also misrank two forms, as r²SCAN puts rutile above anatase, and hcp Co above bcc.", "r²SCAN binds monovalent Cu in oxides too weakly against divalent Cu and the metal, by about 0.1 eV for each Cu atom in our test against measurement. So it makes Cu₂O unstable against CuO and Cu, though the real one is stable."], "caution": "Some of these results are doubtful; see the notes after them.", "structure": {"cell": {"a": 6.18, "b": 2.781, "c": 5.909, "beta": 108.84}, "sites": [["Ag", "2a", 0, 0, 0], ["Cu", "2d", 0, 0.5, 0.5], ["O", "4i", 0.1324, 0, 0.7047]], "relaxed_in": "r²SCAN", "starting_structure": "a measured one from the Crystallography Open Database"}, "values": {"host_band_gap_eV": 0.89, "stable_charges": [0, -1], "transition_levels": [{"charges": "0/-1", "above_valence_band_eV": 0.1, "below_conduction_band_eV": 0.79, "kind": "shallow acceptor"}]}, "ground_state": {"method": "r²SCAN", "program": "our DFT code", "energy_above_hull_meV_per_atom": 28, "magnetic_order": "none"}, "notes_on_the_results": {"notes": ["VASP then ran HSE06 on two of the defect's structures and on the perfect cell, with the atoms held. Those are the states that were stable in r²SCAN or might become so, and the hybrid hasn't tested any other charge. The valence-band top is the perfect cell's highest level, moved by r²SCAN's step from its k-point to the true top, and the gap of 0.9 eV is HSE06's by our DFT code.", "As the Fermi level rises through the gap, the defect's charge goes from 0 to −1. (0/−1) is shallow: no deeper state of its hole was found, and a hydrogen-like model with a calculated band mass of 1.1 free-electron masses binds it by roughly 0.1 eV. No positive state was found to be stable in the gap.", "Counting from the valence-band top, the study from r²SCAN's energies, in the same gap, has (0/−1) shallow, about 0.1 eV from the valence-band top by a hydrogen-like model.", "At a charge of −1, its 2 nearest O (at first 2.15 Å away) move about 0.25 Å outwards.", "In HSE06 some of the charge is in a band at a charge of 0, so that state is left out.", "These further numbers aren't settled. A state at a charge of 0 isn't counted, since some of the charge is in a band. If it is counted, then by HSE06's own states, at 0 and −1, (0/−1) lies 0.10 eV above the valence-band top. The energy of so spread a hole depends on the cell. At its one k-point, the perfect crystal's highest filled level lies 0.25 eV below the valence-band top, and the hole gains up to 0.14 eV by exchange with itself.", "With so narrow a gap in r²SCAN the bands are far from parabolic, so the band mass is rough, and so is a shallow level's depth.", "In r²SCAN the crystal's bands meet or nearly do, so its step to the valence-band top is rough.", "The remaining notes are on the crystal's structure and ground state.", "The crystal lies 28 meV per atom above another structure of this formula, in space group P6_3/mmc.", "The ground state's bands, in r²SCAN, touch or overlap only slightly, and that functional can close a real gap."]}, "run_times": {"this_property": ["Our DFT code, r²SCAN single point (4 atoms, 192 k-points): 5 s on 4 vCPUs (AMD EPYC).", "Our DFT code, r²SCAN single point (4 atoms, 4,608 k-points): 12 s on 16 vCPUs (AMD EPYC).", "Our DFT code, HSE06 single point with band energies (4 atoms, 300 k-points, bands at 6 k-points): 68 s on 16 vCPUs (AMD EPYC).", "Our DFT code, HSE06 single point (4 atoms, 300 k-points): 33 s on 16 vCPUs (AMD EPYC).", "Our DFT code, r²SCAN single point with band energies (4 atoms, 432 k-points, bands at 4 k-points): 7 s on 4 vCPUs (AMD EPYC).", "Our DFT code, r²SCAN DFPT permittivity and Born charges with their ground state, stopped by an error (4 atoms, 192 k-points): 45 s on 16 vCPUs (AMD EPYC).", "Our DFT code, HSE06 DFPT permittivity and Born charges with their ground state (4 atoms, 192 k-points): 8.1 min on 16 vCPUs (AMD EPYC).", "Our DFT code, r²SCAN DFPT Γ-point phonons with their ground state (4 atoms, 192 k-points): 5.2 min on 4 vCPUs (AMD EPYC).", "pydefect, finite-size charge corrections, 16 runs: 2 to 3 s each on 4 vCPUs (Intel Xeon), summing to 36 s.", "Its runs, timed or not, include those on the perfect crystal, and the semilocal search for the defect's structures."]}}